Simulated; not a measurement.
{"formula": "LuPdGa2", "space_group": "Cmcm", "property": "plasma frequency and Fermi velocity", "method": {"name": "r²SCAN", "program": "The DFT code and BoltzTraP2 26.3.1", "known_error": "In our tests on 28 metals, its plasma frequencies missed the measured ones by 13% in the median and were mostly too high, most of all in the magnets Fe and FeSn, at 1.7 and 2.6 times the measured."}, "notes": ["BoltzTraP2 interpolated the bands from 684 irreducible k-points. The sums over the Fermi surface are at 300 K, without spin–orbit coupling. The plasma frequency is Drude's, unscreened. All electrons are taken to have one mean free path λ, which isn't calculated. Correlations that make electrons heavier are left out."], "values": {"plasma_frequency_eV": 4.73, "rms_fermi_velocity_1e5_m_per_s": 6.69, "resistivity_times_mean_free_path_1e-16_ohm_m2": 15.4, "lowest_plasma_frequency_eV": 4.54, "highest_plasma_frequency_eV": 4.98, "resistivity_times_mean_free_path_along_best_axis_1e-16_ohm_m2": 13.2, "resistivity_times_mean_free_path_along_worst_axis_1e-16_ohm_m2": 17.2}, "structure": {"cell": {"a": 4.34, "b": 9.961, "c": 6.525}, "sites": [["Lu", "4c", 0, 0.0862, 0.25], ["Pd", "4c", 0, 0.798, 0.25], ["Ga", "8f", 0, 0.3725, 0.0529]], "relaxed_in": "r²SCAN", "starting_structure": "a calculated one from the Materials Project"}, "ground_state": {"method": "r²SCAN", "program": "dft", "energy_above_hull_meV_per_atom": 0, "magnetic_order": "none"}, "notes_on_the_results": {"notes": ["The plasma frequency is 4.98 eV along a, 4.67 along c and 4.54 along b, with a root mean square of 4.73. On their own k-mesh, these sums have 0.34 states per eV and atom at the Fermi level.", "The resistivity times λ is 13.2 × 10⁻¹⁶ Ω m² along a, 16.3 along c and 17.2 along b, with a harmonic mean of 15.4."]}, "run_times": {"this_property": ["r²SCAN single point with band energies (8 atoms, 288 k-points, bands at 108 k-points): 25 s on 4 vCPUs (AMD EPYC).", "r²SCAN single point with band energies, 4 runs (8 atoms, 288 k-points): from 15 s (bands at 240 k-points) to 20 s (bands at 684 k-points) on 16 vCPUs (AMD EPYC), summing to 67 s.", "BoltzTraP2, band interpolation and Boltzmann transport, 3 runs (8 atoms, 6 bands): from 8 s (108 irreducible k-points) to 11 s (684 irreducible k-points) on 4 vCPUs (AMD EPYC), summing to 30 s.", "Together these used 22 vCPU-minutes."]}}